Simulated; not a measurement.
{"formula": "PbAuCl3", "space_group": "P2_1/c", "property": "relaxed structure and formation energy", "method": {"name": "r²SCAN+rVV10", "program": "dft"}, "notes": ["The values with spin–orbit coupling rest on a further run, with no atom moved. All the others leave it out. In our tests on four compounds of Pb, formation energies lay 0.12 eV per atom below measured enthalpies on average without the coupling, and 0.03 below with it.", "The hull is built from a list of measured and predicted phases of these elements, in the same method. Most of those were relaxed by a learned potential and then loosely by DFT, which in a few left the potential's cell as it was.", "In our tests the cohesive energies of 22 transition metals missed by 0.4 eV per atom on average, and a compound carries its elements' errors in proportion.", "Without spin–orbit coupling, which lowers free atoms of Tl, Pb, Bi and Po, the cohesive energy is too high.", "A label such as Cl1 counts that element's sites, in the structure's order.", "The formation energy is relative to fcc Pb, fcc Au and Cl₂ molecules.", "Our list of phases has no other structure of this formula, so none was compared.", "In our tests on compounds of Rh, Ir, Pd, Pt or Au with oxygen or a halogen, the gap in r²SCAN+rVV10 was typically 30 to 50% narrower than HSE06's, which may itself be too wide.", "With spin–orbit coupling a gap in r²SCAN+rVV10 is usually too narrow, so it needn't be nearer the real one than the gap without."], "caution": "Some of these results are doubtful; see the notes after them.", "structure": {"cell": {"a": 6.68, "b": 8.351, "c": 11.049, "beta": 124.58}, "sites": [["Pb", "4e", 0.1699, 0.0941, 0.2271], ["Au", "4e", 0.3534, 0.6289, 0.3621], ["Cl", "4e", 0.086, 0.172, 0.9438], ["Cl", "4e", 0.2768, 0.6491, 0.9529], ["Cl", "4e", 0.5818, 0.5763, 0.7504]], "relaxed_in": "r²SCAN+rVV10", "before_relaxation": {"source": "a calculated one from the Alexandria database", "space_group": "P2_1/c", "cell": {"a": 8.086, "b": 7.135, "c": 14.136, "beta": 123.72}, "sites": [["Pb", "4e", 0.1631, 0.0473, 0.1719], ["Au", "4e", 0.3375, 0.5666, 0.3426], ["Cl", "4e", 0.1022, 0.2142, 0.9799], ["Cl", "4e", 0.1575, 0.7009, 0.8587], ["Cl", "4e", 0.4903, 0.6651, 0.681]]}}, "values": {"formation_energy_eV_per_atom": -0.959, "energy_above_hull_meV_per_atom": 46, "cohesive_energy_eV_per_atom": 3.13, "band_gap_eV": 2.94, "gap_is_direct": false, "least_direct_gap_eV": 3.05, "density_g_per_cm3": 6.68, "volume_Å3_per_atom": 25.38, "magnetic_order": "none", "formation_energy_with_spin_orbit_eV_per_atom": -0.887, "band_gap_with_spin_orbit_eV": 2.39, "least_direct_gap_with_spin_orbit_eV": 2.43, "dimensions_of_bonding": 3, "is_polar": false, "nearest_neighbours_Å": {"Au–Cl": 2.3, "Pb–Cl": 2.79}, "neighbours": {"Pb": "8 Cl at 2.79 to 3.40 Å and 1 Au at 3.06 Å", "Au": "3 Cl (2 at 2.30 and 1 at 3.10 Å, the nearest two 174° apart) and 1 Pb at 3.06 Å [AuCl₃, flat, with angles of 86, 95 and 174°; 3 more Cl at 3.40 to 3.49 Å]", "Cl1": "3 Pb (1 at 2.79, 1 at 2.92 and 1 at 3.37 Å) and 1 Au at 3.10 Å", "Cl2": "1 Au at 2.30 Å and 2 Pb at 2.97 and 3.27 Å", "Cl3": "1 Au at 2.30 Å and 2 Pb at 2.98 and 3.15 Å"}, "shortest_distances_of_other_pairs_Å": {"Au–Au": 3.31}, "lowest_mixture_of_other_formulas": [{"formula": "PbCl2", "space_group": "Pnma", "share_of_atoms": 0.5, "formation_energy_eV_per_atom": -1.464, "structure_is_from": "the Materials Project"}, {"formula": "PbAu2Cl8", "space_group": "I422", "share_of_atoms": 0.367, "formation_energy_eV_per_atom": -0.746, "structure_is_from": "OQMD"}, {"formula": "Au", "share_of_atoms": 0.133}], "energy_above_that_mixture_meV_per_atom": 46}, "notes_on_the_results": {"notes": ["DFT reaches this structure both by itself and after a learned potential has taken the relaxation's first steps. No distortion of lower symmetry was looked for, except any that an order of spins or orbitals brings, so the crystal may be unstable against one.", "The crystal's relaxation moved far from the starting structure.", "Through its 8 Cl, Pb shares edges with 4 Pb and 2 Au, and corners with 6 Pb and 4 Au. Through its 3 Cl, Au shares edges with 2 Pb, and corners with 4 Pb.", "No moments survive from a start with parallel spins.", "The band gap is indirect, from a point near k = (0.25, 0, −0.25) to a point near k = (0, 0.25, 0). The least direct gap lies at a point near k = (0.19, 0.03, −0.2). Here k is in the reciprocal axes of the conventional cell."], "on_the_method": {"known_error": "On compounds with a large volume per atom in our tests, it missed measured formation enthalpies by 0.06 eV per atom and volumes by 1.7% on average. Its competing phases and elements may have used any of our builds. Put on one zero, their energies agreed within 0.13 meV per atom in nine of ten, but about one magnetic run in fifty ended in another state."}}, "run_times": {"relaxation_and_ground_state": ["The learned potential PET-MAD, first guess at the structure, which DFT may not use (20 atoms): 10 s on 4 vCPUs (AMD EPYC).", "r²SCAN+rVV10 single point, 2 runs (20 atoms, 18 k-points, spin-polarised): 10 to 12 s each on 16 vCPUs (Intel Xeon).", "r²SCAN+rVV10 single point (20 atoms, 12 k-points): 19 s on 4 vCPUs (Intel Xeon).", "r²SCAN+rVV10 relaxation, 5 runs (20 atoms): from 13 s (12 k-points, 6 steps) to 38 s (18 k-points, 13 steps) on 16 vCPUs (Intel Xeon), summing to 2.0 min.", "r²SCAN+rVV10 single point with band energies, 4 runs (20 atoms, 24 k-points): from 9 s (bands at 17 k-points) to 27 s (bands at 56 k-points) on 16 vCPUs (Intel Xeon), summing to 68 s.", "r²SCAN+rVV10+SOC single point with band energies, 2 runs (20 atoms, 12 k-points): 11 s (with a search for the band edges over many further k-points) and 25 s (bands at 17 k-points) on 16 vCPUs.", "Together these used 67 vCPU-minutes."]}}